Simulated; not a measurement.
{"subject": "GaN with P on 2.78% of the N sites (1.2×10²¹ cm⁻³)", "series": ["Dopants on 2.78% of the N sites of GaN (1.2×10²¹ cm⁻³)", "P on N in GaN"], "host": {"name": "GaN", "space_group": "P6_3mc", "conventional_vectors_ang": {"a": [1.592, 2.757, 0.0], "b": [1.592, -2.757, 0.0], "c": [0.0, 0.0, -5.184]}, "about": "Its lattice was relaxed beforehand in our DFT code, with r²SCAN.", "conduction_edge_at": "Γ", "valence_edge_at": "Γ"}, "cell": {"about": "One neutral dopant in a periodic cell with the undoped lattice, so the dopants form an ordered array, all of them substitutional, with no pairs, clusters or compensating defects. It doesn't show whether so much can be dissolved, or how much of it would be active in a real sample. In particular, one neutral dopant can't form a negative DX centre by taking another's electron.", "formula": "Ga36N35P", "nearest_dopants_apart_ang": 9.6, "vectors_ang": [[4.776, -8.272, 0.0], [-4.776, -8.272, 0.0], [0.0, 0.0, -10.369]]}, "structure": {"method": "r²SCAN in VASP 6.6.1 (our patched build), on a k-mesh of 3×3×3, through Γ, with our own optimiser. PBEsol first relaxed 6 starts with no symmetry in a cell of 72 atoms: the dopant on its site, with its neighbours moved out or in, with a bond broken in either of two ways, and shaken. r²SCAN then relaxed the lowest few there, each with the symmetry that it nearly had, and the best once more with no symmetry and a bond stretched. A form with less symmetry is taken only if it's lower by about 0.03 eV. In r²SCAN, a dopant whose valence differs from the replaced atom's began with a moment, and unless one is given lost it, or was lower without it. A hybrid's own relaxation, which wasn't run, might trap a carrier that this leaves free.", "site": "N site, beside 4 Ga", "point_group": "3m", "keeps_the_site's_symmetry": true, "dopant's_move_ang": 0.03, "bonds_ang": ["Ga 2.182", "Ga 2.182", "Ga 2.182", "Ga 2.203"], "the_replaced_atom's_bonds_ang": ["Ga 1.946", "Ga 1.946", "Ga 1.946", "Ga 1.954"], "atoms_near_the_dopant_ang": ["P 0.000 0.000 0.000", "Ga 0.000 2.045 0.760", "Ga -1.771 -1.023 0.760", "Ga 1.771 -1.023 0.760", "Ga 0.000 0.000 -2.203", "Ga 0.000 0.000 3.227", "N -1.616 -2.797 0.026", "N 1.616 -2.797 0.026", "N 1.615 2.798 0.026", "N 3.230 -0.001 0.026", "N -1.615 2.798 0.026", "N -3.230 -0.001 0.026", "N 0.000 1.882 -2.646", "N -1.629 -0.941 -2.646", "N 1.629 -0.941 -2.646", "N 0.000 1.882 2.690", "N -1.629 -0.941 2.690", "N 1.629 -0.941 2.690", "Ga -1.596 -2.749 -1.928", "Ga 1.583 2.757 -1.928", "Ga 1.596 -2.749 -1.928", "Ga 3.179 -0.008 -1.928", "Ga -1.583 2.757 -1.928", "Ga -3.179 -0.008 -1.928", "Ga 0.000 -3.673 0.666", "Ga 3.181 1.837 0.666", "Ga -3.181 1.837 0.666"]}, "lattice_strain": {"method": "r²SCAN in VASP 6.6.1 (our patched build): the doped cell's stress, less the undoped cell's and corrected for the plane waves' cutoff and the forces left on its atoms, over the host's stiffness. This is the strain that would free the cell, to first order, averaged over the dopant's orientations. It includes the free carriers' own effect. The bands below are at the undoped lattice, and the gap's further change is the undoped host's under this strain, in r²SCAN.", "known_error": "Against measured lattices, for 17 dopants in Si, Ge, diamond, GaAs, GaSb and two oxides, the median error in the strain over the dopants' density was 0.25 Å³, or 9%, with every sign right, which passed our check. In those oxides, Nb's in SrTiO₃ was 1% too large, and Sn's in In₂O₃ 37% too small. It has no layered host.", "mean_linear_strain_percent": 0.581, "by_axis_percent": {"across c": 0.565, "along c": 0.611}, "linear_strain_over_the_dopants'_density_ang3": 4.76, "gap's_further_change_eV": -0.122}, "bands": {"method": "Each method is a self-consistent run in VASP 6.6.1 (our patched build) on the structure above, with a Gaussian smearing of 0.08 eV and no spin–orbit coupling. Our own script unfolds its orbitals by projecting them on the host's Bloch states. A doped cell's band edge is where most of the weight of the host's edge state has gone, so the dopant's own states may lie in the gap beyond it. Where the dopant splits degenerate states, an edge or valley is the mean of those that fold onto one k-point of the cell. Changes are from the same cell with no dopant, and an edge's own shift is against the mean potential at the cores of the host's atoms beyond the dopant's neighbours. A share on an atom is that of the weight within all the atoms' spheres. Carriers count as free where over half of their orbital (or 35%, if that gives a whole number of them) lies on the host's few states nearest the edge, or nearly all on its nearest dozen, and the edge itself holds some. Two filled orbitals that share one such state evenly count as one. The plane waves reach 430 eV, with the PAW files Ga_d_GW, N_GW and P_GW. The array folds host states near the conduction edge onto each other, and the dopant's self-consistent potential mixes them. The scattering potential is the root-mean-square matrix element between those that first become nearly level, about 1.21 eV from the edge and 0.61 Å⁻¹ apart, times the cell's volume. Where a second band is nearly level at the same wavevector, the mean includes the element with it too, which may be zero by symmetry. In the Born approximation the rate of scattering between them goes as its square. It isn't a mobility, and says nothing of scattering between other states. It's left out where the dopant mixes them strongly with further levels. Levels are from the doped cell's valence edge, and their ranges are over the k-points that were run. The dopant's own are the states with over a quarter of their weight on it, within the energies that were looked at. For these levels, an edge that isn't well defined is taken as the undoped cell's, aligned by the potential at the cores, or, in a cell with no free carriers or partly filled band, as its lowest empty level, if that is higher.", "known_error": "For 11 isovalent dopants in tetrahedral hosts and In₂O₃, HSE06's change of gap, with the lattice free, always had the measured sign, and a median error of 0.02 eV, or 18% (15 to 34% in the meta-GGAs). It missed our check on the differences between one host's dopants. In our tests on F in ZnO and Al in Si, a cutoff of 620 eV with finer grids moved the meta-GGAs' change of gap, Fermi level and mass by at most 1%. For Al in 54 atoms of Si, a finer k-mesh moved HSE06's by 3%, 1% and under 1%. The array's shape matters. For 147 dopants in two shapes of cell, scaled to one concentration, r²SCAN's change of gap differed by a median of 0.012 eV (28% of it), and for one in ten by over 0.04 eV, or more than its own size. ", "HSE06, a screened hybrid": {"k_mesh": "2×2×2, shifted off Γ", "spin": "It was run without spin.", "outcome": "It gives no free carriers.", "undoped_gap_eV": 3.199, "conduction_edge": {"shift_eV": 0.076, "weight_kept_percent": 96, "on_the_dopant_percent": 1.0}, "valence_edge": {"note": "It isn't well defined, since the dopant spreads its weight over levels that lie well apart.", "split_between": [{"shift_eV": -0.233, "weight_percent": 49}, {"shift_eV": 0.379, "weight_percent": 47}]}, "gap_between_the_cell's_filled_and_empty_bands_at_the_k_points_run_eV": 2.895, "conduction_band_at_the_level_that_one_electron_for_each_dopant_would_reach": {"slope_over_the_undoped_band's": 0.99, "with_only_the_seven_nearest_put_down_to_the_array": 0.99, "with_the_array's_own_slowing": 0.97, "weight_kept_percent": 95, "on_the_dopant_percent": 0.8, "mostly_in_its_shell": "p", "on_the_replaced_atom_when_undoped_percent": 1.8}, "scattering_potential_for_electrons_eV_ang3": 26.0, "impurity_bands_in_the_gap": [{"mean_eV": 0.24, "range_eV": [0.12, 0.38], "filled_percent": 100, "on_the_dopant_percent": 22, "on_its_neighbours_percent": 15, "can_hold_electrons": 2}], "energies_looked_at_eV": [-0.8, 6.8]}, "r²SCAN, a meta-GGA": {"k_mesh": "4×4×4, shifted off Γ", "spin": "It was run without spin.", "outcome": "It gives no free carriers.", "undoped_gap_eV": 2.327, "gap_change_eV": -0.244, "conduction_edge": {"shift_eV": 0.08, "weight_kept_percent": 96, "on_the_dopant_percent": 0.9}, "valence_edge": {"shift_eV": 0.324, "weight_kept_percent": 52, "on_the_dopant_percent": 18.0, "split_between": [{"shift_eV": -0.233, "weight_percent": 44}, {"shift_eV": 0.324, "weight_percent": 52}]}, "gap_between_the_cell's_filled_and_empty_bands_at_the_k_points_run_eV": 2.083, "conduction_band_at_the_level_that_one_electron_for_each_dopant_would_reach": {"slope_over_the_undoped_band's": 0.99, "with_only_the_seven_nearest_put_down_to_the_array": 0.99, "with_the_array's_own_slowing": 0.97, "weight_kept_percent": 95, "on_the_dopant_percent": 0.8, "mostly_in_its_shell": "p", "on_the_replaced_atom_when_undoped_percent": 1.8}, "scattering_potential_for_electrons_eV_ang3": 22.0}, "TASK, a meta-GGA made for band gaps": {"k_mesh": "4×4×4, shifted off Γ", "spin": "It was run without spin.", "outcome": "It gives no free carriers.", "undoped_gap_eV": 2.987, "gap_change_eV": -0.256, "conduction_edge": {"shift_eV": 0.076, "weight_kept_percent": 96, "on_the_dopant_percent": 0.9}, "valence_edge": {"shift_eV": 0.332, "weight_kept_percent": 53, "on_the_dopant_percent": 18.0, "split_between": [{"shift_eV": -0.243, "weight_percent": 43}, {"shift_eV": 0.332, "weight_percent": 53}]}, "gap_between_the_cell's_filled_and_empty_bands_at_the_k_points_run_eV": 2.73, "conduction_band_at_the_level_that_one_electron_for_each_dopant_would_reach": {"slope_over_the_undoped_band's": 0.99, "with_only_the_seven_nearest_put_down_to_the_array": 0.99, "with_the_array's_own_slowing": 0.97, "weight_kept_percent": 95, "on_the_dopant_percent": 0.8, "mostly_in_its_shell": "p", "on_the_replaced_atom_when_undoped_percent": 1.8}, "scattering_potential_for_electrons_eV_ang3": 25.0}, "LAK, a meta-GGA made for gaps and bonding": {"k_mesh": "4×4×4, shifted off Γ", "spin": "It was run without spin.", "outcome": "It gives no free carriers.", "undoped_gap_eV": 2.704, "gap_change_eV": -0.219, "conduction_edge": {"shift_eV": 0.08, "weight_kept_percent": 96, "on_the_dopant_percent": 0.9}, "valence_edge": {"shift_eV": 0.299, "weight_kept_percent": 55, "on_the_dopant_percent": 18.0, "split_between": [{"shift_eV": -0.241, "weight_percent": 41}, {"shift_eV": 0.299, "weight_percent": 55}]}, "gap_between_the_cell's_filled_and_empty_bands_at_the_k_points_run_eV": 2.485, "conduction_band_at_the_level_that_one_electron_for_each_dopant_would_reach": {"slope_over_the_undoped_band's": 0.99, "with_only_the_seven_nearest_put_down_to_the_array": 0.99, "with_the_array's_own_slowing": 0.97, "weight_kept_percent": 95, "on_the_dopant_percent": 0.8, "mostly_in_its_shell": "p", "on_the_replaced_atom_when_undoped_percent": 1.7}, "scattering_potential_for_electrons_eV_ang3": 23.0}, "agreement": "The methods agree on the number of free carriers. At the undoped lattice the gap narrows in r²SCAN, TASK and LAK."}, "run_times": ["PBEsol relaxation of a doped cell in VASP, 6 runs (72 atoms): 224 to 395 s each on 8 vCPUs (AMD EPYC).", "r²SCAN relaxation of a doped cell in VASP, 2 runs (72 atoms): 546 to 2,062 s each on 32 vCPUs (Intel Xeon).", "r²SCAN stress of the doped cell in VASP (72 atoms): 1,584 s on 16 vCPUs (Intel Xeon).", "r²SCAN stress of the undoped cell in VASP (72 atoms): 1,256 s on 16 vCPUs (AMD EPYC).", "r²SCAN bands of the doped cell in VASP (72 atoms): 644 s on 32 vCPUs (AMD EPYC).", "r²SCAN bands of the undoped cell in VASP (72 atoms): 495 s on 32 vCPUs (AMD EPYC).", "TASK bands of the doped cell in VASP (72 atoms): 779 s on 32 vCPUs (AMD EPYC).", "TASK bands of the undoped cell in VASP (72 atoms): 586 s on 32 vCPUs (AMD EPYC).", "LAK bands of the doped cell in VASP (72 atoms): 625 s on 32 vCPUs (Intel Xeon).", "LAK bands of the undoped cell in VASP (72 atoms): 437 s on 32 vCPUs (AMD EPYC).", "HSE06 bands of the doped cell in VASP (72 atoms): 3,622 s on 32 vCPUs (Intel Xeon).", "HSE06 bands of the undoped cell in VASP (72 atoms): 3,300 s on 32 vCPUs (AMD EPYC)."]}